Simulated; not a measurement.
{"formula": "BaPtGa2", "space_group": "Cmcm", "property": "plasma frequency and Fermi velocity", "method": {"name": "r²SCAN", "program": "The DFT code and BoltzTraP2 26.3.1", "known_error": "In our tests on 28 metals, its plasma frequencies missed the measured ones by 13% in the median and were mostly too high, most of all in the magnets Fe and FeSn, at 1.7 and 2.6 times the measured."}, "notes": ["BoltzTraP2 interpolated the bands from 509 irreducible k-points. The sums over the Fermi surface are at 300 K, without spin–orbit coupling. The plasma frequency is Drude's, unscreened. All electrons are taken to have one mean free path λ, which isn't calculated. Correlations that make electrons heavier are left out."], "structure": {"cell": {"a": 4.223, "b": 12.153, "c": 7.405}, "sites": [["Ba", "4c", 0, 0.0469, 0.25], ["Pt", "4c", 0, 0.7768, 0.25], ["Ga", "8f", 0, 0.3212, 0.0595]], "relaxed_in": "r²SCAN", "starting_structure": "a calculated one from the Alexandria database"}, "values": {"plasma_frequency_eV": 3.77, "rms_fermi_velocity_1e5_m_per_s": 4.98, "resistivity_times_mean_free_path_1e-16_ohm_m2": 18.3, "lowest_plasma_frequency_eV": 2.97, "highest_plasma_frequency_eV": 4.3, "resistivity_times_mean_free_path_along_best_axis_1e-16_ohm_m2": 14.2, "resistivity_times_mean_free_path_along_worst_axis_1e-16_ohm_m2": 27.4}, "ground_state": {"method": "r²SCAN", "program": "dft", "energy_above_hull_meV_per_atom": 1, "magnetic_order": "none"}, "notes_on_the_results": {"notes": ["The plasma frequency is 4.30 eV along a, 3.92 along c and 2.97 along b, with a root mean square of 3.77. On their own k-mesh, these sums have 0.52 states per eV and atom at the Fermi level.", "The resistivity times λ is 14.2 × 10⁻¹⁶ Ω m² along a, 17.4 along c and 27.4 along b, with a harmonic mean of 18.3."]}, "run_times": {"this_property": ["r²SCAN single point with band energies (8 atoms, 240 k-points, bands at 83 k-points): 20 s on 4 vCPUs (AMD EPYC).", "r²SCAN single point with band energies, 4 runs (8 atoms, 240 k-points): from 11 s (bands at 192 k-points) to 17 s (bands at 320 k-points) on 16 vCPUs (AMD EPYC), summing to 57 s.", "BoltzTraP2, band interpolation and Boltzmann transport, 3 runs (8 atoms, 6 bands): from 4 s (83 irreducible k-points) to 7 s (509 irreducible k-points) on 4 vCPUs (AMD EPYC), summing to 15 s.", "Together these used 18 vCPU-minutes."]}}